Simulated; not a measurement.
{"material": "amorphous Hf₁O₁.₇₁N₀.₁₉ on 4H-SiC", "family": "amorphous insulators on GaN and silicon carbide", "design": {"channel": "4H-SiC", "host": "Hf", "guest": null, "share": 0.2, "nitrogen": 0.1}, "what": "one periodic stack of amorphous Hf₁O₁.₇₁N₀.₁₉ and 4H-SiC(0001), with two interfaces", "formula": "Hf33C120H24N8O66Si120", "method": "Quenched from the melt with the learned potential PET-MAD, and partly relaxed in r²SCAN with the channel's inner planes held. The barriers use this stack's line-up, HSE06 edges for the channel, and dielectric-dependent PBE0 edges for the vibrating glass. The channel is two mirrored halves, whose backs are capped with hydrogen and face each other across a gap.", "check_against_measurements": {"summary": "Barriers for holes were compared with 18 photoemission values from three groups, mostly of simple oxides on GaN. A change of insulator within one group's values was 0.63 eV off, against 1.03 eV for predicting no change, but among the metal oxides alone it was hardly better than predicting no change. Barriers for electrons failed the same check (1.6 eV off, no better than no change), and oxynitrides, the interface's own dipole and the other properties are unchecked.", "properties": {"barrier for holes": {"bar": "missed, with an error in a change of 0.63 eV, where 0.5 was allowed and predicting no change gives 1.03", "least_change_taken_as_resolved": "0.65 eV"}}, "failed": {"barrier for electrons": "an error in a change of 1.63 eV, against a bar of 0.50 and 1.60 for predicting no change"}}, "known_limit": "Against 12 measured cases on GaN and SiC, ten of this method's conduction edges were within about 0.8 eV, as often high as low. MgO's was about 3 eV too low, and that of an oxide of Al and Ti 1.5 eV too high. So a change in the barrier for electrons between insulators was no better than predicting none.", "caveats": ["By our own rule, a cell is partly crystallised if its cations' strongest Bragg peak is over half a perfect crystal's. Glassy ones have 0.15 to 0.4 of it, and some lie between.", "The hybrid's gaps of these glasses can miss those of real films by about 2 eV either way. Silica's is 9.9 eV against a measured 8.9 (Afanas'ev and Stesmans, 2000), and MgO's barriers on GaN are 2.3 eV for holes and 0.1 for electrons, against a measured 1.2 and 2.8 (Supardan and colleagues, 2019)."], "against_photoemission": "This very pair wasn't compared. In the check's HfO₂ on 4H-SiC, the insulator's conduction edge over the channel's valence edge is 0.23 eV above one group's measured value, and the barrier for holes is 0.57 eV above one group's measured value. Nitrogen moves the valence edge, and this design may miss by another amount.", "quench_ps": 13.8, "partly_crystallised": false, "strongest_bragg_peak_of_the_cations": 0.349, "barriers_ev": {"electrons": 0.553, "holes": 1.604}, "r2scan_gap_at_one_k_point_ev": 2.967, "largest_force_left_ev_angstrom": 0.068, "structure_from_learned_potential": {"lattice_angstrom": [[9.228, 5.328, 0.0], [-9.228, 5.328, 0.0], [0.0, 0.0, 43.891]], "sites_fractional": [["Si", 0.9953, 0.4988, 0.6242], ["Si", 0.1599, 0.832, 0.6238], ["Si", 0.9941, 0.9968, 0.6257], ["Si", 0.1647, 0.3325, 0.624], ["Si", 0.3285, 0.6627, 0.6234], ["Si", 0.3335, 0.168, 0.6241], ["Si", 0.4958, 0.4972, 0.6252], ["Si", 0.6623, 0.833, 0.6246], ["Si", 0.4948, 0.9936, 0.6241], ["Si", 0.6623, 0.3339, 0.626], ["Si", 0.8307, 0.6658, 0.6253], ["Si", 0.8326, 0.1675, 0.6241], ["C", 0.1627, 0.6663, 0.6104], ["C", 0.3301, 0.9983, 0.6104], ["C", 0.163, 0.1636, 0.6113], ["C", 0.3307, 0.4977, 0.6099], ["C", 0.4966, 0.8303, 0.6095], ["C", 0.498, 0.3331, 0.6097], ["C", 0.6635, 0.6661, 0.6114], ["C", 0.8301, 0.9992, 0.6105], ["C", 0.663, 0.1651, 0.6118], ["C", 0.8291, 0.4988, 0.6106], ["C", 0.9956, 0.833, 0.61], ["C", 0.9979, 0.3329, 0.6096], ["Si", 0.1658, 0.6666, 0.5671], ["Si", 0.3328, 0.9998, 0.5671], ["Si", 0.1659, 0.1659, 0.5675], ["Si", 0.3331, 0.4994, 0.567], ["Si", 0.4997, 0.8329, 0.5667], ["Si", 0.4999, 0.3335, 0.5671], ["Si", 0.666, 0.6665, 0.5676], ["Si", 0.8329, 0.9997, 0.5672], ["Si", 0.666, 0.1666, 0.5676], ["Si", 0.8323, 0.4997, 0.5674], ["Si", 0.9991, 0.8334, 0.5671], ["Si", 0.9996, 0.3333, 0.5669], ["C", 0.1667, 0.5, 0.5528], ["C", 0.3333, 0.8333, 0.5528], ["C", 0.1667, 1.0, 0.5528], ["C", 0.3333, 0.3333, 0.5528], ["C", 0.5, 0.6667, 0.5528], ["C", 0.5, 0.1667, 0.5528], ["C", 0.6667, 0.5, 0.5528], ["C", 0.8333, 0.8333, 0.5528], ["C", 0.6667, 1.0, 0.5528], ["C", 0.8333, 0.3333, 0.5528], ["C", 0.0, 0.6667, 0.5528], ["C", 0.0, 0.1667, 0.5528], ["Si", 0.1667, 0.5, 0.5096], ["Si", 0.3333, 0.8333, 0.5096], ["Si", 0.1667, 1.0, 0.5096], ["Si", 0.3333, 0.3333, 0.5096], ["Si", 0.5, 0.6667, 0.5096], ["Si", 0.5, 0.1667, 0.5096], ["Si", 0.6667, 0.5, 0.5096], ["Si", 0.8333, 0.8333, 0.5096], ["Si", 0.6667, 1.0, 0.5096], ["Si", 0.8333, 0.3333, 0.5096], ["Si", 0.0, 0.6667, 0.5096], ["Si", 0.0, 0.1667, 0.5096], ["C", 0.1667, 0.6667, 0.4953], ["C", 0.3333, 0.0, 0.4953], ["C", 0.1667, 0.1667, 0.4953], ["C", 0.3333, 0.5, 0.4953], ["C", 0.5, 0.8333, 0.4953], ["C", 0.5, 0.3333, 0.4953], ["C", 0.6667, 0.6667, 0.4953], ["C", 0.8333, 0.0, 0.4953], ["C", 0.6667, 0.1667, 0.4953], ["C", 0.8333, 0.5, 0.4953], ["C", 0.0, 0.8333, 0.4953], ["C", 0.0, 0.3333, 0.4953], ["Si", 0.1667, 0.6667, 0.4523], ["Si", 0.3333, 0.0, 0.4523], ["Si", 0.1667, 0.1667, 0.4523], ["Si", 0.3333, 0.5, 0.4523], ["Si", 0.5, 0.8333, 0.4523], ["Si", 0.5, 0.3333, 0.4523], ["Si", 0.6667, 0.6667, 0.4523], ["Si", 0.8333, 0.0, 0.4523], ["Si", 0.6667, 0.1667, 0.4523], ["Si", 0.8333, 0.5, 0.4523], ["Si", 0.0, 0.8333, 0.4523], ["Si", 0.0, 0.3333, 0.4523], ["C", 1.0, 0.5, 0.4381], ["C", 0.1667, 0.8333, 0.4381], ["C", 0.0, 0.0, 0.4381], ["C", 0.1667, 0.3333, 0.4381], ["C", 0.3333, 0.6667, 0.4381], ["C", 0.3333, 0.1667, 0.4381], ["C", 0.5, 0.5, 0.4381], ["C", 0.6667, 0.8333, 0.4381], ["C", 0.5, 1.0, 0.4381], ["C", 0.6667, 0.3333, 0.4381], ["C", 0.8333, 0.6667, 0.4381], ["C", 0.8333, 0.1667, 0.4381], ["Si", 1.0, 0.5, 0.3949], ["Si", 0.1667, 0.8333, 0.3949], ["Si", 0.0, 0.0, 0.3949], ["Si", 0.1667, 0.3333, 0.3949], ["Si", 0.3333, 0.6667, 0.3949], ["Si", 0.3333, 0.1667, 0.3949], ["Si", 0.5, 0.5, 0.3949], ["Si", 0.6667, 0.8333, 0.3949], ["Si", 0.5, 1.0, 0.3949], ["Si", 0.6667, 0.3333, 0.3949], ["Si", 0.8333, 0.6667, 0.3949], ["Si", 0.8333, 0.1667, 0.3949], ["C", 0.1667, 0.6667, 0.3805], ["C", 0.3333, 0.0, 0.3805], ["C", 0.1667, 0.1667, 0.3805], ["C", 0.3333, 0.5, 0.3805], ["C", 0.5, 0.8333, 0.3805], ["C", 0.5, 0.3333, 0.3805], ["C", 0.6667, 0.6667, 0.3805], ["C", 0.8333, 0.0, 0.3805], ["C", 0.6667, 0.1667, 0.3805], ["C", 0.8333, 0.5, 0.3805], ["C", 0.0, 0.8333, 0.3805], ["C", 0.0, 0.3333, 0.3805], ["H", 0.1667, 0.6667, 0.3562], ["H", 0.3333, 0.0, 0.3562], ["H", 0.1667, 0.1667, 0.3562], ["H", 0.3333, 0.5, 0.3562], ["H", 0.5, 0.8333, 0.3562], ["H", 0.5, 0.3333, 0.3562], ["H", 0.6667, 0.6667, 0.3562], ["H", 0.8333, 0.0, 0.3562], ["H", 0.6667, 0.1667, 0.3562], ["H", 0.8333, 0.5, 0.3562], ["H", 0.0, 0.8333, 0.3562], ["H", 0.0, 0.3333, 0.3562], ["Si", 0.9996, 0.5031, 0.9991], ["Si", 0.1703, 0.8383, 0.9991], ["Si", 0.0047, 0.008, 0.9989], ["Si", 0.174, 0.341, 0.0022], ["Si", 0.3358, 0.6703, 0.9994], ["Si", 0.3371, 0.1713, 0.001], ["Si", 0.5017, 0.5012, 0.9987], ["Si", 0.6736, 0.8406, 0.9978], ["Si", 0.5035, 0.0036, 0.0007], ["Si", 0.6662, 0.3363, 0.0001], ["Si", 0.8369, 0.6731, 0.9979], ["Si", 0.8386, 0.1731, 0.0014], ["C", 0.1679, 0.6695, 0.0134], ["C", 0.3366, 0.0028, 0.0143], ["C", 0.1691, 0.1702, 0.0147], ["C", 0.3393, 0.5072, 0.0145], ["C", 0.5048, 0.8367, 0.0133], ["C", 0.5024, 0.3373, 0.0151], ["C", 0.6694, 0.6717, 0.0122], ["C", 0.8369, 0.0044, 0.014], ["C", 0.6694, 0.1701, 0.0141], ["C", 0.8342, 0.5048, 0.0138], ["C", 0.0034, 0.8393, 0.0128], ["C", 0.0037, 0.3389, 0.0146], ["Si", 0.1666, 0.6669, 0.0569], ["Si", 0.3338, 0.0002, 0.0574], ["Si", 0.1667, 0.1667, 0.0575], ["Si", 0.3348, 0.5016, 0.0574], ["Si", 0.5011, 0.8336, 0.057], ["Si", 0.5006, 0.3344, 0.0575], ["Si", 0.6671, 0.6676, 0.0563], ["Si", 0.8338, 0.0002, 0.0572], ["Si", 0.6669, 0.1672, 0.0575], ["Si", 0.8334, 0.5013, 0.0569], ["Si", 0.0005, 0.8342, 0.0566], ["Si", 0.0005, 0.3345, 0.0576], ["C", 0.1667, 0.5, 0.0716], ["C", 0.3333, 0.8333, 0.0716], ["C", 0.1667, 1.0, 0.0716], ["C", 0.3333, 0.3333, 0.0716], ["C", 0.5, 0.6667, 0.0716], ["C", 0.5, 0.1667, 0.0716], ["C", 0.6667, 0.5, 0.0716], ["C", 0.8333, 0.8333, 0.0716], ["C", 0.6667, 1.0, 0.0716], ["C", 0.8333, 0.3333, 0.0716], ["C", 0.0, 0.6667, 0.0716], ["C", 0.0, 0.1667, 0.0716], ["Si", 0.1667, 0.5, 0.1147], ["Si", 0.3333, 0.8333, 0.1147], ["Si", 0.1667, 1.0, 0.1147], ["Si", 0.3333, 0.3333, 0.1147], ["Si", 0.5, 0.6667, 0.1147], ["Si", 0.5, 0.1667, 0.1147], ["Si", 0.6667, 0.5, 0.1147], ["Si", 0.8333, 0.8333, 0.1147], ["Si", 0.6667, 1.0, 0.1147], ["Si", 0.8333, 0.3333, 0.1147], ["Si", 0.0, 0.6667, 0.1147], ["Si", 0.0, 0.1667, 0.1147], ["C", 0.1667, 0.6667, 0.1291], ["C", 0.3333, 0.0, 0.1291], ["C", 0.1667, 0.1667, 0.1291], ["C", 0.3333, 0.5, 0.1291], ["C", 0.5, 0.8333, 0.1291], ["C", 0.5, 0.3333, 0.1291], ["C", 0.6667, 0.6667, 0.1291], ["C", 0.8333, 0.0, 0.1291], ["C", 0.6667, 0.1667, 0.1291], ["C", 0.8333, 0.5, 0.1291], ["C", 0.0, 0.8333, 0.1291], ["C", 0.0, 0.3333, 0.1291], ["Si", 0.1667, 0.6667, 0.1721], ["Si", 0.3333, 0.0, 0.1721], ["Si", 0.1667, 0.1667, 0.1721], ["Si", 0.3333, 0.5, 0.1721], ["Si", 0.5, 0.8333, 0.1721], ["Si", 0.5, 0.3333, 0.1721], ["Si", 0.6667, 0.6667, 0.1721], ["Si", 0.8333, 0.0, 0.1721], ["Si", 0.6667, 0.1667, 0.1721], ["Si", 0.8333, 0.5, 0.1721], ["Si", 0.0, 0.8333, 0.1721], ["Si", 0.0, 0.3333, 0.1721], ["C", 1.0, 0.5, 0.1863], ["C", 0.1667, 0.8333, 0.1863], ["C", 0.0, 0.0, 0.1863], ["C", 0.1667, 0.3333, 0.1863], ["C", 0.3333, 0.6667, 0.1863], ["C", 0.3333, 0.1667, 0.1863], ["C", 0.5, 0.5, 0.1863], ["C", 0.6667, 0.8333, 0.1863], ["C", 0.5, 1.0, 0.1863], ["C", 0.6667, 0.3333, 0.1863], ["C", 0.8333, 0.6667, 0.1863], ["C", 0.8333, 0.1667, 0.1863], ["Si", 1.0, 0.5, 0.2295], ["Si", 0.1667, 0.8333, 0.2295], ["Si", 0.0, 0.0, 0.2295], ["Si", 0.1667, 0.3333, 0.2295], ["Si", 0.3333, 0.6667, 0.2295], ["Si", 0.3333, 0.1667, 0.2295], ["Si", 0.5, 0.5, 0.2295], ["Si", 0.6667, 0.8333, 0.2295], ["Si", 0.5, 1.0, 0.2295], ["Si", 0.6667, 0.3333, 0.2295], ["Si", 0.8333, 0.6667, 0.2295], ["Si", 0.8333, 0.1667, 0.2295], ["C", 0.1667, 0.6667, 0.2438], ["C", 0.3333, 0.0, 0.2438], ["C", 0.1667, 0.1667, 0.2438], ["C", 0.3333, 0.5, 0.2438], ["C", 0.5, 0.8333, 0.2438], ["C", 0.5, 0.3333, 0.2438], ["C", 0.6667, 0.6667, 0.2438], ["C", 0.8333, 0.0, 0.2438], ["C", 0.6667, 0.1667, 0.2438], ["C", 0.8333, 0.5, 0.2438], ["C", 0.0, 0.8333, 0.2438], ["C", 0.0, 0.3333, 0.2438], ["H", 0.1667, 0.6667, 0.2682], ["H", 0.3333, 0.0, 0.2682], ["H", 0.1667, 0.1667, 0.2682], ["H", 0.3333, 0.5, 0.2682], ["H", 0.5, 0.8333, 0.2682], ["H", 0.5, 0.3333, 0.2682], ["H", 0.6667, 0.6667, 0.2682], ["H", 0.8333, 0.0, 0.2682], ["H", 0.6667, 0.1667, 0.2682], ["H", 0.8333, 0.5, 0.2682], ["H", 0.0, 0.8333, 0.2682], ["H", 0.0, 0.3333, 0.2682], ["O", 0.2435, 0.8593, 0.8427], ["Hf", 0.0273, 0.3593, 0.6869], ["Hf", 0.7377, 0.0107, 0.8088], ["Hf", 0.6676, 0.7055, 0.7464], ["O", 0.2437, 0.7493, 0.895], ["Hf", 0.3243, 0.0308, 0.8126], ["O", 0.49, 0.4831, 0.9619], ["O", 0.9095, 0.5673, 0.8977], ["O", 0.0471, 0.3641, 0.9028], ["O", 0.172, 0.9762, 0.7809], ["O", 0.5129, 0.9111, 0.9057], ["O", 0.1437, 0.2855, 0.7702], ["O", 0.6371, 0.9714, 0.7142], ["O", 0.8478, 0.1723, 0.6622], ["Hf", 0.5455, 0.4211, 0.8083], ["O", 0.6139, 0.4264, 0.9081], ["O", 0.6567, 0.8479, 0.6627], ["O", 0.9293, 0.6629, 0.832], ["O", 0.1688, 0.9857, 0.7151], ["Hf", 0.1993, 0.073, 0.8854], ["O", 0.4977, 0.5334, 0.7752], ["O", 0.1864, 0.8463, 0.9617], ["O", 0.9249, 0.9941, 0.8155], ["O", 0.7202, 0.0266, 0.8545], ["Hf", 0.8217, 0.4984, 0.9382], ["O", 0.3632, 0.2427, 0.7929], ["Hf", 0.5227, 0.3644, 0.6928], ["Hf", 0.3036, 0.1253, 0.7488], ["O", 0.7174, 0.4134, 0.7942], ["O", 0.4499, 0.0666, 0.7723], ["O", 0.2918, 0.4277, 0.8263], ["O", 0.3408, 0.1766, 0.9644], ["Hf", 0.3125, 0.4632, 0.7471], ["O", 0.6634, 0.3344, 0.9629], ["O", 0.982, 0.4954, 0.9618], ["O", 0.9937, 0.4902, 0.6612], ["Hf", 0.9584, 0.2991, 0.7607], ["Hf", 0.8716, 0.2095, 0.8729], ["O", 0.2154, 0.1054, 0.8401], ["N", 0.3926, 0.1359, 0.9026], ["O", 0.347, 0.1697, 0.6617], ["Hf", 0.8288, 0.5141, 0.7485], ["O", 0.3162, 0.6349, 0.774], ["Hf", 0.5833, 0.245, 0.8793], ["Hf", 0.4348, 0.8795, 0.8613], ["O", 0.1818, 0.3487, 0.9652], ["N", 0.1432, 0.4736, 0.725], ["Hf", 0.4686, 0.7862, 0.6914], ["O", 0.508, 0.8819, 0.8164], ["Hf", 0.0336, 0.2306, 0.9359], ["Hf", 0.9117, 0.4602, 0.8191], ["O", 0.1883, 0.2063, 0.9145], ["O", 0.1515, 0.8427, 0.6619], ["Hf", 0.8657, 0.8445, 0.93], ["Hf", 0.4668, 0.6756, 0.8084], ["Hf", 0.6807, 0.0307, 0.9334], ["O", 0.6954, 0.8654, 0.9593], ["Hf", 0.3288, 0.8283, 0.9364], ["N", 0.6762, 0.8199, 0.7846], ["Hf", 0.8268, 0.0082, 0.6919], ["O", 0.4919, 0.4855, 0.6623], ["O", 0.7252, 0.2069, 0.9065], ["O", 0.5357, 0.3711, 0.8521], ["O", 0.7538, 0.1232, 0.7712], ["O", 0.9429, 0.1831, 0.7182], ["O", 0.8191, 0.6813, 0.7713], ["O", 0.8456, 0.177, 0.9633], ["O", 0.7871, 0.3211, 0.8526], ["O", 0.7158, 0.7374, 0.8993], ["O", 0.8441, 0.6761, 0.6622], ["Hf", 0.3303, 0.0003, 0.6873], ["O", 0.9988, 0.0186, 0.9609], ["O", 0.0364, 0.8734, 0.8962], ["O", 0.0843, 0.5374, 0.8496], ["N", 0.9959, 0.5054, 0.7749], ["O", 0.8642, 0.0548, 0.9107], ["O", 0.1601, 0.3339, 0.6614], ["O", 0.6585, 0.5129, 0.7243], ["O", 0.9457, 0.2646, 0.8096], ["O", 0.3365, 0.6834, 0.9617], ["O", 0.3802, 0.4659, 0.8949], ["O", 0.5083, 0.9962, 0.9622], ["O", 0.0745, 0.2429, 0.8579], ["Hf", 0.5797, 0.5628, 0.8773], ["Hf", 0.2195, 0.4655, 0.8676], ["N", 0.4701, 0.1609, 0.716], ["O", 0.4935, 0.0914, 0.8459], ["O", 0.6519, 0.3388, 0.663], ["O", 0.8282, 0.8425, 0.7162], ["Hf", 0.6067, 0.1131, 0.7401], ["Hf", 0.8291, 0.772, 0.8113], ["Hf", 0.0602, 0.7047, 0.8712], ["O", 0.3323, 0.6609, 0.6604], ["O", 0.9738, 0.9844, 0.6637], ["O", 0.3469, 0.3171, 0.7256], ["N", 0.8417, 0.6808, 0.9581], ["Hf", 0.1655, 0.6555, 0.7442], ["O", 0.4754, 0.9678, 0.6618], ["O", 0.7859, 0.3143, 0.7329], ["O", 0.4799, 0.6481, 0.7214], ["Hf", 0.9813, 0.8011, 0.6943], ["Hf", 0.1316, 0.2145, 0.8153], ["Hf", 0.406, 0.3196, 0.9315], ["N", 0.6307, 0.6332, 0.8311], ["N", 0.9959, 0.6619, 0.7232], ["O", 0.3285, 0.8265, 0.7155], ["O", 0.4006, 0.6731, 0.8547]]}, "structure_after_r2scan": {"lattice_angstrom": [[9.228, 5.328, 0.0], [-9.228, 5.328, 0.0], [0.0, 0.0, 43.891]], "sites_fractional": [["Si", 0.9962, 0.4971, 0.6242], ["Si", 0.161, 0.8302, 0.6236], ["Si", 0.9956, 0.9953, 0.6255], ["Si", 0.1655, 0.3317, 0.6243], ["Si", 0.3299, 0.6615, 0.6234], ["Si", 0.3348, 0.1667, 0.6242], ["Si", 0.4967, 0.4955, 0.6253], ["Si", 0.6636, 0.8313, 0.6245], ["Si", 0.4968, 0.9921, 0.624], ["Si", 0.6639, 0.3323, 0.6259], ["Si", 0.8322, 0.6643, 0.6254], ["Si", 0.8337, 0.1659, 0.6242], ["C", 0.1638, 0.6648, 0.6104], ["C", 0.3315, 0.9972, 0.6105], ["C", 0.1645, 0.163, 0.6115], ["C", 0.3316, 0.4964, 0.6099], ["C", 0.4978, 0.8289, 0.6094], ["C", 0.499, 0.3318, 0.6098], ["C", 0.6646, 0.6646, 0.6115], ["C", 0.8313, 0.9979, 0.6105], ["C", 0.6644, 0.1638, 0.6117], ["C", 0.8304, 0.4975, 0.6106], ["C", 0.9968, 0.8316, 0.6099], ["C", 0.9987, 0.3315, 0.6097], ["Si", 0.1659, 0.6663, 0.5671], ["Si", 0.333, 0.9995, 0.5671], ["Si", 0.1661, 0.1658, 0.5676], ["Si", 0.3332, 0.4991, 0.5671], ["Si", 0.4998, 0.8325, 0.5667], ["Si", 0.5, 0.3333, 0.5671], ["Si", 0.6662, 0.6661, 0.5677], ["Si", 0.8331, 0.9995, 0.5672], ["Si", 0.6663, 0.1664, 0.5677], ["Si", 0.8325, 0.4995, 0.5675], ["Si", 0.9992, 0.8331, 0.5671], ["Si", 0.9997, 0.333, 0.567], ["C", 0.1667, 0.5, 0.5528], ["C", 0.3333, 0.8333, 0.5528], ["C", 0.1667, 1.0, 0.5528], ["C", 0.3333, 0.3333, 0.5528], ["C", 0.5, 0.6667, 0.5528], ["C", 0.5, 0.1667, 0.5528], ["C", 0.6667, 0.5, 0.5528], ["C", 0.8333, 0.8333, 0.5528], ["C", 0.6667, 1.0, 0.5528], ["C", 0.8333, 0.3333, 0.5528], ["C", 0.0, 0.6667, 0.5528], ["C", 0.0, 0.1667, 0.5528], ["Si", 0.1667, 0.5, 0.5096], ["Si", 0.3333, 0.8333, 0.5096], ["Si", 0.1667, 1.0, 0.5096], ["Si", 0.3333, 0.3333, 0.5096], ["Si", 0.5, 0.6667, 0.5096], ["Si", 0.5, 0.1667, 0.5096], ["Si", 0.6667, 0.5, 0.5096], ["Si", 0.8333, 0.8333, 0.5096], ["Si", 0.6667, 1.0, 0.5096], ["Si", 0.8333, 0.3333, 0.5096], ["Si", 0.0, 0.6667, 0.5096], ["Si", 0.0, 0.1667, 0.5096], ["C", 0.1667, 0.6667, 0.4953], ["C", 0.3333, 0.0, 0.4953], ["C", 0.1667, 0.1667, 0.4953], ["C", 0.3333, 0.5, 0.4953], ["C", 0.5, 0.8333, 0.4953], ["C", 0.5, 0.3333, 0.4953], ["C", 0.6667, 0.6667, 0.4953], ["C", 0.8333, 0.0, 0.4953], ["C", 0.6667, 0.1667, 0.4953], ["C", 0.8333, 0.5, 0.4953], ["C", 0.0, 0.8333, 0.4953], ["C", 0.0, 0.3333, 0.4953], ["Si", 0.1667, 0.6667, 0.4523], ["Si", 0.3333, 0.0, 0.4523], ["Si", 0.1667, 0.1667, 0.4523], ["Si", 0.3333, 0.5, 0.4523], ["Si", 0.5, 0.8333, 0.4523], ["Si", 0.5, 0.3333, 0.4523], ["Si", 0.6667, 0.6667, 0.4523], ["Si", 0.8333, 0.0, 0.4523], ["Si", 0.6667, 0.1667, 0.4523], ["Si", 0.8333, 0.5, 0.4523], ["Si", 0.0, 0.8333, 0.4523], ["Si", 0.0, 0.3333, 0.4523], ["C", 1.0, 0.5, 0.4381], ["C", 0.1667, 0.8333, 0.4381], ["C", 0.0, 0.0, 0.4381], ["C", 0.1667, 0.3333, 0.4381], ["C", 0.3333, 0.6667, 0.4381], ["C", 0.3333, 0.1667, 0.4381], ["C", 0.5, 0.5, 0.4381], ["C", 0.6667, 0.8333, 0.4381], ["C", 0.5, 1.0, 0.4381], ["C", 0.6667, 0.3333, 0.4381], ["C", 0.8333, 0.6667, 0.4381], ["C", 0.8333, 0.1667, 0.4381], ["Si", 1.0, 0.5, 0.3949], ["Si", 0.1667, 0.8333, 0.3949], ["Si", 0.0, 0.0, 0.3949], ["Si", 0.1667, 0.3333, 0.3949], ["Si", 0.3333, 0.6667, 0.3949], ["Si", 0.3333, 0.1667, 0.3949], ["Si", 0.5, 0.5, 0.3949], ["Si", 0.6667, 0.8333, 0.3949], ["Si", 0.5, 1.0, 0.3949], ["Si", 0.6667, 0.3333, 0.3949], ["Si", 0.8333, 0.6667, 0.3949], ["Si", 0.8333, 0.1667, 0.3949], ["C", 0.1667, 0.6667, 0.3805], ["C", 0.3333, 0.0, 0.3805], ["C", 0.1667, 0.1667, 0.3805], ["C", 0.3333, 0.5, 0.3805], ["C", 0.5, 0.8333, 0.3805], ["C", 0.5, 0.3333, 0.3805], ["C", 0.6667, 0.6667, 0.3805], ["C", 0.8333, 0.0, 0.3805], ["C", 0.6667, 0.1667, 0.3805], ["C", 0.8333, 0.5, 0.3805], ["C", 0.0, 0.8333, 0.3805], ["C", 0.0, 0.3333, 0.3805], ["H", 0.1667, 0.6667, 0.3562], ["H", 0.3333, 0.0, 0.3562], ["H", 0.1667, 0.1667, 0.3562], ["H", 0.3333, 0.5, 0.3562], ["H", 0.5, 0.8333, 0.3562], ["H", 0.5, 0.3333, 0.3562], ["H", 0.6667, 0.6667, 0.3562], ["H", 0.8333, 0.0, 0.3562], ["H", 0.6667, 0.1667, 0.3562], ["H", 0.8333, 0.5, 0.3562], ["H", 0.0, 0.8333, 0.3562], ["H", 0.0, 0.3333, 0.3562], ["Si", 0.998, 0.5004, 0.9992], ["Si", 0.1694, 0.836, 0.9993], ["Si", 0.0033, 0.0055, 0.9992], ["Si", 0.1718, 0.3391, 0.0024], ["Si", 0.3344, 0.668, 0.9996], ["Si", 0.3358, 0.1687, 0.0011], ["Si", 0.4997, 0.4981, 0.9985], ["Si", 0.672, 0.8376, 0.9979], ["Si", 0.5022, 0.0014, 0.0007], ["Si", 0.6646, 0.3339, 0.0001], ["Si", 0.8358, 0.6707, 0.9979], ["Si", 0.8368, 0.1706, 0.0015], ["C", 0.1666, 0.6672, 0.0135], ["C", 0.3357, 0.0009, 0.0143], ["C", 0.1683, 0.1687, 0.0147], ["C", 0.338, 0.5051, 0.0145], ["C", 0.5036, 0.8347, 0.0133], ["C", 0.501, 0.335, 0.0151], ["C", 0.6678, 0.669, 0.0121], ["C", 0.8354, 0.0023, 0.0141], ["C", 0.6681, 0.1683, 0.0141], ["C", 0.833, 0.5026, 0.0138], ["C", 0.0025, 0.8372, 0.0129], ["C", 0.0019, 0.3367, 0.0148], ["Si", 0.1662, 0.6664, 0.0569], ["Si", 0.3337, 0.9999, 0.0573], ["Si", 0.1665, 0.1664, 0.0575], ["Si", 0.3347, 0.5014, 0.0574], ["Si", 0.5009, 0.8332, 0.0569], ["Si", 0.5003, 0.334, 0.0575], ["Si", 0.6667, 0.667, 0.0563], ["Si", 0.8335, 0.9999, 0.0572], ["Si", 0.6666, 0.1668, 0.0574], ["Si", 0.8331, 0.5008, 0.0569], ["Si", 0.0003, 0.8338, 0.0566], ["Si", 0.0001, 0.3341, 0.0576], ["C", 0.1667, 0.5, 0.0716], ["C", 0.3333, 0.8333, 0.0716], ["C", 0.1667, 1.0, 0.0716], ["C", 0.3333, 0.3333, 0.0716], ["C", 0.5, 0.6667, 0.0716], ["C", 0.5, 0.1667, 0.0716], ["C", 0.6667, 0.5, 0.0716], ["C", 0.8333, 0.8333, 0.0716], ["C", 0.6667, 1.0, 0.0716], ["C", 0.8333, 0.3333, 0.0716], ["C", 0.0, 0.6667, 0.0716], ["C", 0.0, 0.1667, 0.0716], ["Si", 0.1667, 0.5, 0.1147], ["Si", 0.3333, 0.8333, 0.1147], ["Si", 0.1667, 1.0, 0.1147], ["Si", 0.3333, 0.3333, 0.1147], ["Si", 0.5, 0.6667, 0.1147], ["Si", 0.5, 0.1667, 0.1147], ["Si", 0.6667, 0.5, 0.1147], ["Si", 0.8333, 0.8333, 0.1147], ["Si", 0.6667, 1.0, 0.1147], ["Si", 0.8333, 0.3333, 0.1147], ["Si", 0.0, 0.6667, 0.1147], ["Si", 0.0, 0.1667, 0.1147], ["C", 0.1667, 0.6667, 0.1291], ["C", 0.3333, 0.0, 0.1291], ["C", 0.1667, 0.1667, 0.1291], ["C", 0.3333, 0.5, 0.1291], ["C", 0.5, 0.8333, 0.1291], ["C", 0.5, 0.3333, 0.1291], ["C", 0.6667, 0.6667, 0.1291], ["C", 0.8333, 0.0, 0.1291], ["C", 0.6667, 0.1667, 0.1291], ["C", 0.8333, 0.5, 0.1291], ["C", 0.0, 0.8333, 0.1291], ["C", 0.0, 0.3333, 0.1291], ["Si", 0.1667, 0.6667, 0.1721], ["Si", 0.3333, 0.0, 0.1721], ["Si", 0.1667, 0.1667, 0.1721], ["Si", 0.3333, 0.5, 0.1721], ["Si", 0.5, 0.8333, 0.1721], ["Si", 0.5, 0.3333, 0.1721], ["Si", 0.6667, 0.6667, 0.1721], ["Si", 0.8333, 0.0, 0.1721], ["Si", 0.6667, 0.1667, 0.1721], ["Si", 0.8333, 0.5, 0.1721], ["Si", 0.0, 0.8333, 0.1721], ["Si", 0.0, 0.3333, 0.1721], ["C", 1.0, 0.5, 0.1863], ["C", 0.1667, 0.8333, 0.1863], ["C", 0.0, 0.0, 0.1863], ["C", 0.1667, 0.3333, 0.1863], ["C", 0.3333, 0.6667, 0.1863], ["C", 0.3333, 0.1667, 0.1863], ["C", 0.5, 0.5, 0.1863], ["C", 0.6667, 0.8333, 0.1863], ["C", 0.5, 1.0, 0.1863], ["C", 0.6667, 0.3333, 0.1863], ["C", 0.8333, 0.6667, 0.1863], ["C", 0.8333, 0.1667, 0.1863], ["Si", 1.0, 0.5, 0.2295], ["Si", 0.1667, 0.8333, 0.2295], ["Si", 0.0, 0.0, 0.2295], ["Si", 0.1667, 0.3333, 0.2295], ["Si", 0.3333, 0.6667, 0.2295], ["Si", 0.3333, 0.1667, 0.2295], ["Si", 0.5, 0.5, 0.2295], ["Si", 0.6667, 0.8333, 0.2295], ["Si", 0.5, 1.0, 0.2295], ["Si", 0.6667, 0.3333, 0.2295], ["Si", 0.8333, 0.6667, 0.2295], ["Si", 0.8333, 0.1667, 0.2295], ["C", 0.1667, 0.6667, 0.2438], ["C", 0.3333, 0.0, 0.2438], ["C", 0.1667, 0.1667, 0.2438], ["C", 0.3333, 0.5, 0.2438], ["C", 0.5, 0.8333, 0.2438], ["C", 0.5, 0.3333, 0.2438], ["C", 0.6667, 0.6667, 0.2438], ["C", 0.8333, 0.0, 0.2438], ["C", 0.6667, 0.1667, 0.2438], ["C", 0.8333, 0.5, 0.2438], ["C", 0.0, 0.8333, 0.2438], ["C", 0.0, 0.3333, 0.2438], ["H", 0.1667, 0.6667, 0.2682], ["H", 0.3333, 0.0, 0.2682], ["H", 0.1667, 0.1667, 0.2682], ["H", 0.3333, 0.5, 0.2682], ["H", 0.5, 0.8333, 0.2682], ["H", 0.5, 0.3333, 0.2682], ["H", 0.6667, 0.6667, 0.2682], ["H", 0.8333, 0.0, 0.2682], ["H", 0.6667, 0.1667, 0.2682], ["H", 0.8333, 0.5, 0.2682], ["H", 0.0, 0.8333, 0.2682], ["H", 0.0, 0.3333, 0.2682], ["O", 0.2457, 0.8416, 0.8418], ["Hf", 0.0265, 0.3571, 0.6872], ["Hf", 0.7403, 0.0002, 0.808], ["Hf", 0.6708, 0.6975, 0.7455], ["O", 0.2435, 0.7408, 0.8955], ["Hf", 0.3317, 0.0155, 0.8123], ["O", 0.4879, 0.4777, 0.9618], ["O", 0.9112, 0.5617, 0.8979], ["O", 0.0491, 0.3547, 0.9019], ["O", 0.1973, 0.9375, 0.7775], ["O", 0.5117, 0.9055, 0.9058], ["O", 0.1494, 0.2799, 0.7699], ["O", 0.6422, 0.9634, 0.7145], ["O", 0.8492, 0.1686, 0.6623], ["Hf", 0.5442, 0.4085, 0.8077], ["O", 0.6156, 0.4165, 0.9076], ["O", 0.6593, 0.8447, 0.6626], ["O", 0.9316, 0.6561, 0.8323], ["O", 0.1738, 0.9796, 0.7148], ["Hf", 0.1907, 0.0758, 0.8838], ["O", 0.4975, 0.5218, 0.7748], ["O", 0.1857, 0.842, 0.9619], ["O", 0.9302, 0.9849, 0.8125], ["O", 0.74, 0.0174, 0.8537], ["Hf", 0.8193, 0.4948, 0.9382], ["O", 0.3561, 0.2239, 0.7926], ["Hf", 0.5223, 0.358, 0.6922], ["Hf", 0.3155, 0.1138, 0.7485], ["O", 0.7195, 0.4076, 0.7943], ["O", 0.476, 0.0788, 0.7731], ["O", 0.2943, 0.4158, 0.8266], ["O", 0.3395, 0.17, 0.9644], ["Hf", 0.3156, 0.4551, 0.746], ["O", 0.6604, 0.3318, 0.9628], ["O", 0.9786, 0.4912, 0.962], ["O", 0.9947, 0.4879, 0.6613], ["Hf", 0.9674, 0.2959, 0.7608], ["Hf", 0.8753, 0.2029, 0.8722], ["O", 0.2107, 0.0818, 0.8377], ["N", 0.3846, 0.1307, 0.9004], ["O", 0.3499, 0.1669, 0.6619], ["Hf", 0.8328, 0.5081, 0.748], ["O", 0.3193, 0.6274, 0.7742], ["Hf", 0.5807, 0.2327, 0.8788], ["Hf", 0.4296, 0.8619, 0.8619], ["O", 0.1762, 0.3473, 0.9655], ["N", 0.1463, 0.47, 0.7255], ["Hf", 0.4721, 0.7809, 0.6912], ["O", 0.5123, 0.871, 0.8173], ["Hf", 0.0321, 0.2245, 0.9365], ["Hf", 0.9164, 0.4551, 0.8193], ["O", 0.1881, 0.201, 0.9166], ["O", 0.1537, 0.839, 0.6616], ["Hf", 0.8662, 0.8409, 0.9297], ["Hf", 0.4686, 0.6651, 0.8081], ["Hf", 0.6799, 0.024, 0.9336], ["O", 0.6933, 0.8598, 0.9594], ["Hf", 0.3279, 0.8248, 0.9369], ["N", 0.6758, 0.8069, 0.7846], ["Hf", 0.832, 0.0044, 0.6917], ["O", 0.4924, 0.4822, 0.6624], ["O", 0.7262, 0.1971, 0.9053], ["O", 0.5347, 0.3579, 0.8513], ["O", 0.7648, 0.1179, 0.771], ["O", 0.9477, 0.1782, 0.718], ["O", 0.8232, 0.6749, 0.7707], ["O", 0.8418, 0.1729, 0.9633], ["O", 0.7868, 0.3094, 0.8513], ["O", 0.7183, 0.7257, 0.8989], ["O", 0.8463, 0.6735, 0.6623], ["Hf", 0.3336, 0.9948, 0.6866], ["O", 0.9972, 0.0142, 0.9612], ["O", 0.0392, 0.8724, 0.8954], ["O", 0.085, 0.5271, 0.8505], ["N", 0.9985, 0.4995, 0.775], ["O", 0.8635, 0.0453, 0.9116], ["O", 0.1599, 0.3331, 0.6617], ["O", 0.6611, 0.5052, 0.7241], ["O", 0.9572, 0.262, 0.8107], ["O", 0.336, 0.6807, 0.9619], ["O", 0.3814, 0.4539, 0.8947], ["O", 0.5075, 0.9927, 0.9622], ["O", 0.0847, 0.2224, 0.8594], ["Hf", 0.5808, 0.5525, 0.8767], ["Hf", 0.2213, 0.4536, 0.8679], ["N", 0.4761, 0.1531, 0.7156], ["O", 0.4979, 0.0742, 0.8466], ["O", 0.6543, 0.3352, 0.6629], ["O", 0.8329, 0.838, 0.7163], ["Hf", 0.6191, 0.1121, 0.7395], ["Hf", 0.8298, 0.761, 0.8105], ["Hf", 0.0617, 0.6999, 0.8717], ["O", 0.3343, 0.6589, 0.6604], ["O", 0.9771, 0.9817, 0.6634], ["O", 0.3513, 0.3078, 0.7256], ["N", 0.8411, 0.6779, 0.958], ["Hf", 0.1703, 0.6541, 0.7452], ["O", 0.4798, 0.9651, 0.6616], ["O", 0.7957, 0.3108, 0.732], ["O", 0.4831, 0.6406, 0.7208], ["Hf", 0.9854, 0.7959, 0.6943], ["Hf", 0.1363, 0.2058, 0.8148], ["Hf", 0.4067, 0.3119, 0.9316], ["N", 0.6309, 0.6185, 0.8303], ["N", 0.9995, 0.656, 0.723], ["O", 0.3328, 0.8214, 0.7152], ["O", 0.4037, 0.6591, 0.8554]]}, "definitions": "The barrier for holes is the channel's valence edge less the insulator's, and that for electrons is the insulator's conduction edge less the channel's. By our own rule, the glass's valence edge passes over one filled level for every 20 anions, which in oxides usually puts it 0.2 to 0.7 eV under the highest, and with nitrogen can put it further. Its conduction edge passes over up to as many empty levels that are spread over fewer than ten atoms.", "run_times": ["r²SCAN and HSE06 on the channel's crystal (8 atoms): 8 s on 16 vCPUs (Intel Xeon).", "melt, quench and vibrations of the glass with PET-MAD, 6 runs (99 atoms): 1,754 to 2,446 s each on 4 vCPUs (AMD EPYC).", "r²SCAN relaxation of the glass in the DFT code, 6 runs (99 atoms): 129 to 827 s each on 16 vCPUs (AMD EPYC, Intel Xeon).", "levels of the glass in the DFT code, once with HSE06 and twice with dielectric-dependent PBE0, 6 runs (99 atoms): 423 to 873 s each on 16 vCPUs (AMD EPYC, Intel Xeon).", "melt and quench of the insulator on the channel with PET-MAD, 10 runs (275 atoms): 788 to 2,543 s each on 16 vCPUs (AMD EPYC, Intel Xeon).", "r²SCAN relaxation of the stack in the DFT code, 10 runs (371 atoms): 254 to 537 s each on 16 vCPUs (AMD EPYC, Intel Xeon)."]}